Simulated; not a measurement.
{"formula": "NiSi", "space_group": "Pmmn", "property": "dilute substitutional solute", "of": {"solute": "Sn"}, "method": {"name": "r²SCAN supercell, relaxed in a fixed cell and corrected for its strain", "program": "dft", "known_error": "In pure non-magnetic metals, plain r²SCAN missed 22 measured heats of solution by 0.13 eV on average and up to 0.5, 32 changes of volume by 0.6 Å³ and up to 3.8, with transition metals' the worst, and 18 bindings with a vacancy by 0.07 eV and up to 0.2, and all three heats at saturation were 0.3 to 0.7 eV too high; no compound was checked."}, "notes": ["One atom of Sn took the place of one of Si or Ni in a supercell of 64 atoms that repeats every 9.3 Å, and the atoms were relaxed in the fixed cell. Each of two unlike sites was calculated.", "The remaining notes are on the crystal's structure and ground state.", "The measured crystal that matches it was made under high pressure, and may be only metastable at normal pressure.", "A real form can lie above another if it is made at high pressure or temperature. DFT can also misrank two forms, as r²SCAN puts rutile above anatase, and hcp Co above bcc."], "structure": {"origin_choice": 2, "cell": {"a": 2.963, "b": 3.272, "c": 4.669}, "sites": [["Ni", "2a", 0.25, 0.25, 0.1569], ["Si", "2a", 0.25, 0.25, 0.6566]], "relaxed_in": "r²SCAN", "starting_structure": "a measured one from the Crystallography Open Database"}, "values": {"replaces": "Si", "heat_of_solution_from_its_element_eV": 1.73, "chemical_potential_of_the_replaced_atom_for_that_heat_from_its_element_eV": -0.16, "heat_of_solution_at_saturation_eV": 1.73, "change_of_volume_Å3_per_solute_atom": 10.3}, "ground_state": {"method": "r²SCAN", "program": "dft", "energy_above_hull_meV_per_atom": 61, "magnetic_order": "none"}, "notes_on_the_results": {"notes": ["Its heat of solution on Si is 1.73 eV, counted from grey Sn (space group Fd-3m). By these energies the host lies above a mixture of other phases, and so can't grow in equilibrium. The conditions that those would set stand in for its growth, with a chemical potential, counted from the element at 0 K, of −0.16 eV for Si. The heat would be 4.63 eV on Ni. None of the compounds of Sn that were calculated would form first in that growth, so the heat at saturation is the same. The higher the heat at saturation, the less dissolves. The host lies 33 meV per atom above its competing phases of other formulas, and is taken as level with them for the chemical potentials, which is a convention: setting them by the host and some of those phases could move a heat by many times that much. r²SCAN puts grey tin about 0.1 eV too low beside the metal, which raises a heat that is counted from it.", "With the Sn on Si, relaxing moves the nearest atoms: 6 Ni by 0.13 Å outwards on average; 4 Si by 0.06 Å outwards. The Sn ends 0.05 Å off the site, and as nearest neighbours has 6 Ni at 2.41 to 2.50 Å and 4 Si at 2.74 Å. By the cell's stress and the host's bulk modulus, each atom of Sn would swell the crystal by 10.3 Å³, or 91% of a mean atom's volume. For the fixed cell's strain, 0.06 eV has been taken off its energy there. For a large misfit, larger cells changed the heats by up to 0.2 eV in our three tests, and may change them by more. This state has no moments, and no run started with one on the solute.", "On Ni the Sn would change the volume by +16.5 Å³, and has 6 Si at 2.47 to 2.67 Å and 4 Ni at 2.61 Å.", "No site between the atoms was calculated. Each cell was relaxed again after the Sn had been pushed 0.3 Å off its place, so that no symmetry could hold it. That gained no more than 0.02 eV. A lower form may still have been missed. Zero-point motion and the entropy of vibrations are left out.", "The remaining notes are on the crystal's structure and ground state.", "The crystal lies 61 meV per atom above another structure of this formula, a measured one (COD 2300558) in space group Pnma."]}, "run_times": {"this_property": ["Choice of a supercell: 4 s on 16 vCPUs (AMD EPYC).", "r²SCAN single point, 3 runs (4 atoms, 3,456 k-points): 23 to 38 s each on 4 vCPUs, summing to 86 s.", "r²SCAN single point, 4 runs (64 atoms): from 66 s to 2.4 min (both of those: 6×6×6 k-mesh) on 16 vCPUs, summing to 7.0 min.", "r²SCAN relaxation in a fixed cell, 6 runs (64 atoms, 3×3×3 k-mesh): from 41 s (4 steps) to 2.2 min (5 steps) on 16 vCPUs (Intel Xeon), summing to 7.0 min.", "Together these used 3.8 vCPU-hours.", "Its runs, timed or not, include those on the perfect crystal, but not any shared ones behind its elements' energies and its competing phases."]}}